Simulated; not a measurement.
{"formula": "YCo2In", "space_group": "Pmma", "property": "vacancy", "of": {"defect": "Co vacancy", "site": ["Co", "2e", 0.25, 0, 0.9179], "charge": 0}, "method": {"name": "r²SCAN supercell, relaxed in a fixed cell", "program": "dft", "known_error": "In 25 pure metals the vacancy's energy was 0.3 eV from the measured one on average and up to 1.1 eV off; no alloy or metallic compound was checked, and of magnetic compounds only two oxides, whose O vacancies were 0.3 and 0.9 eV too high."}, "notes": ["It is in an antiferromagnetic supercell of 64 atoms that repeats every 9.4 Å.", "In the compound the chemical potential of Co is at most its element's, and wherever it is lower, the vacancy costs less by as much.", "An element's sites are numbered in the order in which the structure lists them.", "The remaining notes are on the crystal's structure and ground state.", "r²SCAN puts the magnetic metals Cr, Fe and Co too low in energy beside many of their compounds, so one that has been made can seem unstable, most of all where that element is among its competing phases.", "r²SCAN can give a metal moments that are too large, or that the real one lacks, and can choose the wrong order."], "caution": "The crystal's structure or ground state is in some doubt; see the notes after the results.", "values": {"formation_energy_with_its_atom_put_in_its_element_eV": 1.05, "the_same_with_no_atom_moved_eV": 1.28, "element_as": "ferromagnetic fcc Co (space group Fm-3m, lower in r²SCAN than its usual form)", "change_of_net_moment_muB": 2.8}, "structure": {"cell": {"a": 4.982, "b": 4, "c": 7.289}, "sites": [["Y", "2e", 0.25, 0, 0.2917], ["Co", "2b", 0, 0.5, 0], ["Co", "2e", 0.25, 0, 0.9179], ["In", "2f", 0.25, 0.5, 0.6494]], "relaxed_in": "r²SCAN", "starting_structure": "a calculated one from the Materials Project"}, "ground_state": {"method": "r²SCAN", "program": "dft", "energy_above_hull_meV_per_atom": 23, "magnetic_order": "antiferromagnetic", "kind_of_order_is_decided_in_this_method": false}, "notes_on_the_results": {"notes": ["Of the sites that DFT relaxed, the cheapest is Co2.", "Relaxing moves the nearest atoms: 6 Co by 0.06 Å outwards on average; 1 Y by 0.37 Å inwards; 2 In by 0.03 Å inwards.", "A learned potential (PET-OMat) gave DFT its first guesses, and found no other low minimum by pushing the atoms around this vacancy. From the undistorted crystal, DFT reached the same energy. Also relaxed: Co1, 0.62 eV higher (its largest move is Co's 0.15 Å). That comparison is only on the relaxation's coarser k-points.", "The remaining notes are on the crystal's structure and ground state.", "The magnetic order is undecided, since the lowest states are too close to rank with confidence."]}, "run_times": {"this_property": ["The learned potential PET-OMat, relaxations of a supercell with a vacancy (63 atoms, 2 defect positions): 46 s on 16 vCPUs (AMD EPYC).", "r²SCAN relaxation in a fixed cell, 4 runs (18 k-points, spin-polarised): from 1.8 min to 2.5 min (both of those: 63 atoms, 5 steps) on 16 vCPUs (AMD EPYC), summing to 8.5 min.", "r²SCAN single point, 4 runs (spin-polarised): from 29 s (16 atoms, 480 k-points) to 6.2 min (63 atoms, 120 k-points) on 16 vCPUs (AMD EPYC), summing to 9.5 min.", "r²SCAN single point (16 atoms, 72 k-points, spin-polarised): 31 s on 4 vCPUs (AMD EPYC).", "Together these used 5.0 vCPU-hours.", "Its runs, timed or not, include those on the perfect crystal, but not any shared ones behind its element's energy."]}}